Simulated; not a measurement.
{"property": "core-level binding energies and their shifts (XPS)", "surface": "α-cristobalite SiO₂(101) with 2.4 OSiMe₃ and 2.4 OH per nm²", "species": "ClF3 (chlorine trifluoride), adsorbed whole. No atom of it is within bonding distance of the surface. It accepts 1 hydrogen bond.", "structure_from": "r²SCAN+rVV10 in our DFT code relaxed it, after a search with a learned potential. It's the lowest structure found in which the adsorbate stays whole, but the search also met a lower product of a reaction. In that functional it lies at -0.71 eV from the clean slab and the free adsorbate.", "series": ["Core levels after adsorption of fluorinating gases on α-cristobalite SiO₂(101) with 2.4 OSiMe₃ and 2.4 OH per nm², changing the gas", "Core levels after adsorption of the compounds MF3 on α-cristobalite SiO₂(101) with 2.4 OSiMe₃ and 2.4 OH per nm², changing the central atom M", "Core levels after adsorption of ClF3 on the metals, nitrides and oxides that meet in selective deposition, changing the surface", "Core levels after adsorption of ClF3 on α-cristobalite SiO₂(101), changing how the surface is ended"], "slab": "The slab was cut from the bulk crystal, with two sheets of tetrahedra. Its lowest layers are held at the bulk's places, and their cut bonds are capped with H. Its top was annealed with the learned potential PET-MAD-S 1.6, and r²SCAN+rVV10 then chose among several forms. SiMe₃ took the place of H in half of the silanols. Here its cell has 64 O, 36 Si, 48 H, 12 C, Cl and 3 F in all, on 1.63 nm², which makes 0.61 of the added species per nm². The groups are crowded, and this is one of several ways to place them.", "definition": "A binding energy is the energy that takes one electron out of that atom's core shell, with the other electrons relaxed and the nuclei held, as in the main line of an X-ray photoelectron spectrum (XPS). It counts from the clean face's vacuum level, with the substrate's own lines held where they are on the clean face, as spectra are aligned in practice. A measured spectrum counts from the sample's Fermi level, and so lies several eV lower, so it's the distances between the lines here, the substrate's included, that compare with one. A shift is this line less the other, so that a positive one is a higher binding energy. Its initial-state part is the change in the depth of the shell's Kohn–Sham level without a hole, and its final-state part is the rest, which is negative where the hole is better screened. Satellites, multiplets and vibrations are left out.", "method": "Plane-wave PAW DFT in VASP 6.6.1, in r²SCAN, HSE06 and PBEsol, all on that one structure, with a cutoff of 450 eV, real-space projectors, Gaussian smearing of 0.05 eV, the Γ point, and the Coulomb kernel cut off across the vacuum. The PAW files are O, Si_GW, H, C, Cl_GW and F. Each energy is the difference of two self-consistent total energies, with and without the hole (ΔSCF). The hole is spherical and has no spin, and the rest of the core is frozen. The runs have no spin. The electron leaves the slab. Our own classical correction turns the thin slab, with a hole in every cell, into a thick solid with one hole. It treats the hole as a charge in a layered dielectric (after Komsa and Pasquarello, Phys. Rev. Lett. 110, 095505, 2013), whose permittivity is the slab's own answer to a field in r²SCAN. With a hole the bands' fillings are held, with few or no empty bands, so VASP's warnings of too few bands and of their order are expected. The energy is minimised until a step gains under 3 meV, or for at most 16 steps (twice, if those still gain over 30), in PBEsol from the ground state's orbitals, and then in each other functional from the last one's. That aims at the state which grows out of the ground state, though where the hole pulls an empty level down, electrons can drift into it. Charges are Bader's, from critic2, and count the hole's own. They're only a rough guide to a shift, since a hole makes its atom's basin swell, and the border between two atoms of one element moves easily. So a species' gain of Bader electrons overstates what the hole draws from the slab, most of all where its atom is bonded to the surface. A bond here is a distance within about 0.4 Å of the sum of two covalent radii.", "scale": "The calculation gives only differences, so each functional is made to match one measured line of each element, which no shift depends on: Cl 2p3/2 at 207.39 eV in HCl gas (as given by Beach, 1985); F 1s at 694.31 eV in HF gas (as given by Beach, 1985); O 1s at 539.9 eV in H2O gas (as given by Ozaki et al., 2016); Si 2p3/2 at 107.1 eV in SiH4 gas (our estimate from the 107.3 eV that Ozaki et al., 2016 give for Si 2p, which we take for the doublet's centre).", "known_errors": "Our lab check was on OH, water and small molecules on oxides, half of them on TiO₂. r²SCAN missed 14 measured shifts between two lines of one element in one sample by 0.30 eV on average, or 11% of their mean size (HSE06 by 0.31 eV and PBEsol by 0.29 eV), and by 1.1 at most, and had the right sign in 14 of the 14 of 0.2 eV or more. It missed 4 distances between lines of unlike elements by 0.34 eV on average, or 0.16% (HSE06 by 0.26 eV and PBEsol by 0.53 eV), and by 0.5 at most. That met our own marks. It had no case like this one, with such a species on this sort of substrate, so these values' errors may be larger. On the molecules by which we chose the PAW files, r²SCAN's shifts differed on average from those of all-electron PySCF, whose whole core relaxes, by 0.09 eV for Cl (3%; 7 molecules; 0.03 eV in the final-state part alone), 0.03 eV for F (3%; 8 molecules; 0.01 eV in the final-state part alone), 0.03 eV for O (2%; 8 molecules; 0.05 eV in the final-state part alone) and 0.18 eV for Si (7%; 6 molecules; 0.11 eV in the final-state part alone). In tests on a few insulators and semiconductors, a line moved by 0.03 eV on average and 0.16 at most with the holes twice as far apart, at the same coverage (21 holes, in PBEsol); by 0.03 eV on average and 0.10 at most with a thicker slab (9 holes, in PBEsol); by 0.01 eV on average and 0.08 at most with a finer k-mesh (15 holes, in PBEsol); by 0.03 eV on average and 0.13 at most with a cutoff of 600 eV and exact projectors (9 holes, in r²SCAN). Between our thin slabs of one compound, the distance of the substrate's own lines from each other varies by up to about 0.4 eV (0.7 in SrTiO₃). No shift of a surface species from a free molecule was checked against measurements, and such a one also has the error of the face's vacuum level. The lines are for this coverage, and include the field of the species in the other cells. In three PBEsol tests outside metals, a quarter of the coverage moved a line by 0.14 to 0.37 eV, or 14 to 27% of the species' change to the vacuum level. A line also depends on its structure: bonds 0.02 Å shorter moved one molecule's Hf 4f by 0.22 eV.", "substrate": {"about": "Its own lines are of a hole on one atom near the clean slab's middle, which is only 7 Å under its outermost atoms, moved by their initial-state shifts to the mean of that element's atoms there.", "binding_energy_eV": {"Si 2p3/2": {"r²SCAN": 107.84, "HSE06": 107.87, "PBEsol": 107.58}, "O 1s": {"r²SCAN": 537.27, "HSE06": 537.23, "PBEsol": 537.22}}, "electronic_permittivity_in_the_slab's_middle_in_r²SCAN": 2.2, "change_of_the_vacuum_level_from_the_clean_face's_in_r²SCAN_eV": 0.18}, "lines": [{"line": "Cl 2p3/2", "atom": "Cl1", "which_is": "Cl in ClF3 (which has no bond to the surface), bonded to 3 F", "atoms_like_it_with_itself": 1, "bond_lengths_ang": {"F": [1.63, 1.72, 1.78]}, "height_over_the_clean_face's_outermost_heavy_atom_ang": -1.3, "binding_energy_eV": {"r²SCAN": null, "HSE06": null, "PBEsol": null}}, {"line": "F 1s", "atom": "F2", "which_is": "F in ClF3 (which has no bond to the surface), bonded to Cl", "atoms_like_it_with_itself": 2, "bond_lengths_ang": {"Cl": [1.78]}, "hydrogen_bonds": ["accepted from O, 1.78 Å from the H"], "height_over_the_clean_face's_outermost_heavy_atom_ang": -1.9, "binding_energy_eV": {"r²SCAN": 690.2, "HSE06": 690.12, "PBEsol": 690.21}, "shifts": [{"from": "free ClF3's F bonded to Cl (the mean of 2 such atoms, at 692.35 eV in r²SCAN)", "eV": {"r²SCAN": -2.15, "HSE06": -2.11, "PBEsol": -2.23}, "initial-state_part_in_r²SCAN_eV": -0.73, "final-state_part_in_r²SCAN_eV": -1.42}], "in_r²SCAN": {"bader_charge_without_and_with_the_hole_e": [-0.53, 0.05], "species'_gain_of_bader_electrons_with_the_hole": 0.19, "range_of_the_like_atoms'_initial-state_shifts_from_this_one_eV": [0.0, 0.37], "correction_for_the_hole's_images_already_included_eV": 2.15}}, {"line": "F 1s", "atom": "F3", "which_is": "F in ClF3 (which has no bond to the surface), bonded to Cl", "atoms_like_it_with_itself": 1, "bond_lengths_ang": {"Cl": [1.63]}, "height_over_the_clean_face's_outermost_heavy_atom_ang": 0.2, "doubt": "Its energy was slow to settle, probably as electrons drifted into a level that the hole pulls down. So every functional's value may include some or all of that transfer, and a measured line may be split, or lie higher. The hole draws much of an electron from the slab, although its species has no bond to the surface. That state may be weak in a spectrum, whose main line would then lie higher.", "binding_energy_eV": {"r²SCAN": 692.03, "HSE06": 692.34, "PBEsol": 692.02}, "shifts": [{"from": "free ClF3's F bonded to Cl (the one at 694.77 eV in r²SCAN, 1.61 Å from its heavy neighbour)", "eV": {"r²SCAN": -2.75, "HSE06": -2.53, "PBEsol": -2.62}, "initial-state_part_in_r²SCAN_eV": -0.79, "final-state_part_in_r²SCAN_eV": -1.96}], "in_r²SCAN": {"bader_charge_without_and_with_the_hole_e": [-0.4, 0.1], "species'_gain_of_bader_electrons_with_the_hole": 0.57, "correction_for_the_hole's_images_already_included_eV": 2.15}}], "agreement_of_the_functionals": {"shifts_whose_sign_they_agree_on": 2, "shifts_whose_sign_they_disagree_on": 0, "their_mean_span": "0.17 eV, or 7% of the shifts' mean size"}, "structure": {"about": "In Å, with z along the outward normal. The atoms with lines are numbered, and the rest of the species and the slab's nearest atoms follow.", "cell_ang": [[12.857, 0.0, 0.0], [-2.052, 12.692, 0.0], [0.0, 0.0, 23.0]], "atoms": ["Cl1 0.00 0.00 0.00", "F2 0.99 -1.32 -0.66", "F3 0.38 -0.55 1.49", "F -0.96 1.23 0.73", "H 2.39 -1.73 -1.68", "H -0.50 3.49 1.40", "O -0.69 0.99 -2.09", "H -0.13 -3.33 0.24", "H 1.46 2.20 1.21", "O 3.10 -2.26 -2.07", "H -1.07 1.86 -1.91", "H 3.53 -1.32 0.55", "H 2.77 1.06 1.53", "H -1.05 -3.10 1.72", "O 0.09 -1.02 -3.52", "H -2.22 -1.74 -1.29", "H -2.90 -1.41 0.30", "H 4.15 -0.22 -0.67", "C 2.54 2.11 1.33", "C -0.17 4.53 1.35", "C -0.92 -3.76 0.85", "C 4.42 -0.76 0.23"]}, "run_times": ["the ground state of a slab in VASP, in PBEsol and then r²SCAN and then HSE06, with its answer to a field (164 atoms): 1,957 s on 16 vCPUs (Intel Xeon).", "a core hole of a slab in VASP, in PBEsol and then r²SCAN and then HSE06, 3 runs (164 atoms): 979 to 3,068 s each on 16 vCPUs (AMD EPYC)."]}